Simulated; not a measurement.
{"formula": "ZnAl2Te4", "space_group": "Fd-3m", "property": "orbital make-up of the electronic states", "method": {"name": "r²SCAN+rVV10, with Löwdin's projections of the states", "program": "our DFT code", "known_error": "In our tests on 61 crystals, our DFT code and VASP agreed within 0.05 eV on a centre and 1 point on a share nine times in ten, but another choice of orbitals often changes a share by 10 to 60% of itself, and typically moves a centre by 0.1 eV, or by 0.3 for an early metal's d and 0.7 for a metal's p."}, "notes": ["Our DFT code projects the states on free atoms' orbitals, made orthogonal by Löwdin's method, and our own script averages over energy, so counts and shares are approximate.", "A shell's centre is the mean energy of the middle 80% of its filled states, over all its element's atoms, and its marks are the means around their 10% and 90% points. Its count includes its share of the bonds, so a formally empty shell has one too.", "In our tests against measurement (in arXiv:1505.05245 and arXiv:2007.11150), r²SCAN put the d states of Zn and Cd 1.6 to 3.2 eV too high.", "Energies are from the valence-band top, and states are counted down to −17 eV. A shell may have gaps between its marks, so its centre is a mean and needn't be a level. Weight in a distant band can pull a mark far out, and the centre too.", "The shares of the highest filled and the lowest empty state are means over any states that are degenerate with them. Those within 0.3 eV can differ, since a flatter band nearby can outweigh that state.", "These states are calculated without spin–orbit coupling, which would split Te 5p.", "The remaining notes are on the crystal's structure and ground state.", "Without spin–orbit coupling, a narrow gap in r²SCAN+rVV10 of a compound of Sb, Te, Hg or Tl can be too wide as well as too narrow.", "With spin–orbit coupling a gap in r²SCAN+rVV10 is usually too narrow, so it needn't be nearer the real one than the gap without."], "caution": "Some of these results are doubtful; see the notes after them.", "structure": {"origin_choice": 2, "cell": {"a": 11.5}, "sites": [["Zn", "8a", 0.125, 0.125, 0.125], ["Al", "16d", 0.5, 0.5, 0.5], ["Te", "32e", 0.2579, 0.2579, 0.2579]], "relaxed_in": "r²SCAN+rVV10", "starting_structure": "a calculated one from the Open Quantum Materials Database"}, "values": {"filled_shells": {"Zn 3d": {"electrons_per_atom": 10.0, "centre_eV": -7.11, "lower_mark_eV": -7.2, "upper_mark_eV": -7.0}, "Al 3p": {"electrons_per_atom": 1.9, "centre_eV": null, "lower_mark_eV": null, "upper_mark_eV": -1.4}, "Te 5s": {"electrons_per_atom": 1.7, "centre_eV": -10.96, "lower_mark_eV": -12.1, "upper_mark_eV": -6.9}, "Te 5p": {"electrons_per_atom": 4.5, "centre_eV": -2.45, "lower_mark_eV": -5.4, "upper_mark_eV": -0.5}}, "shares_within_0.3_eV_of_the_valence_band_top_percent": {"Te 5p": 92, "Al 3p": 4, "Zn 3d": 1, "the rest": 3}, "shares_within_0.3_eV_of_the_conduction_band_bottom_percent": {"Te 5p": 36, "Te 5s": 3, "Al 3p": 2, "the rest": 59}, "shares_of_the_highest_filled_state_percent": {"Te 5p": 93, "Al 3p": 4, "Zn 3d": 1, "the rest": 2}, "shares_of_the_lowest_empty_state_percent": {"Te 5p": 38, "Te 5s": 3, "the rest": 59}}, "ground_state": {"method": "r²SCAN+rVV10", "program": "our DFT code", "energy_above_hull_meV_per_atom": 72, "magnetic_order": "none"}, "notes_on_the_results": {"notes": ["Part of Al 3p lies far down, among the s bands, which pull its lower mark down to −11.5 eV, and can pull its centre too, which comes out at −5.16 eV, so neither is given as a value.", "The rest of the states lies in shells that aren't named, such as most elements' outer s, or in no orbital, as between the atoms. At the conduction-band bottom it is so large that the named shells are a poor description. Most metals' empty p shells aren't projected on, so their neighbours' counts and shares take in part of that weight.", "The remaining notes are on the crystal's structure and ground state.", "The crystal lies 72 meV per atom above another structure of this formula, a measured one (COD 1537369) in space group I-4."]}, "run_times": {"this_property": ["Our DFT code, r²SCAN+rVV10 single point with density of states (14 atoms, 5×5×5 k-mesh, 9×9×9 k-mesh for the density of states): 17 s on 16 vCPUs (Intel Xeon)."]}}